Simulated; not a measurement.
{"formula": "PbCeAg2Cl8", "space_group": "P2/m", "property": "effective masses", "method": {"name": "r²SCAN+rVV10 without spin–orbit coupling or phonons, as the bare bands' conductivity masses, averaged over each edge's carriers at 300 K", "program": "The DFT code and BoltzTraP2 26.3.1"}, "notes": ["A carrier's mass is the harmonic mean over directions.", "The distance to the next band is the least at one k-point, among the states within 0.1 eV of the edge.", "A density-of-states mass gives the effective density of states at 300 K, and can lie under the conductivity mass where a band isn't parabolic.", "Spin–orbit coupling on its heavy atoms can change the masses markedly.", "Values are capped at 50 mₑ. A heavier mass is only rough, and the interpolation's noise can make it far too light.", "Coordinates of k are in the reciprocal axes of the conventional cell.", "The remaining notes are on the crystal's structure and ground state.", "r²SCAN+rVV10 puts Cu's and Ag's filled d levels too high, so such a compound's gap is typically 1 to 2 eV too narrow, and can close."], "caution": "Some of these results are doubtful; see the notes after them.", "structure": {"cell": {"a": 6.16, "b": 8.361, "c": 6.378, "beta": 91.68}, "sites": [["Ag", "2i", 0, 0.2444, 0], ["Pb", "1g", 0.5, 0, 0.5], ["Ce", "1h", 0.5, 0.5, 0.5], ["Cl", "2m", 0.2352, 0, 0.1399], ["Cl", "2n", 0.2383, 0.5, 0.1644], ["Cl", "4o", 0.2563, 0.271, 0.6585]], "relaxed_in": "r²SCAN+rVV10", "starting_structure": "a calculated one from the Alexandria database"}, "values": {"electron_mass_mₑ": "over 50", "electron_masses_by_direction_mₑ": {"at 5° from [101]": "over 50", "along b": "over 50", "at 3° from [10−1]": "over 50"}, "electron_density_of_states_mass_mₑ": 35, "effective_density_of_conduction_states_at_300_K_per_cm3": 5.2e+21, "conduction_bottom_at": "zone-boundary point k = (0.5, 0, 0)", "distance_to_the_next_conduction_band_eV": 0.12, "hole_mass_mₑ": 1.5, "hole_masses_by_direction_mₑ": {"along [101]": 0.54, "along b": 12, "at 3° from [10−1]": 26}, "hole_density_of_states_mass_mₑ": 5.6, "effective_density_of_valence_states_at_300_K_per_cm3": 3.3e+20, "valence_top_at": "zone-boundary point k = (0, 0.5, 0.5)", "distance_to_the_next_valence_band_eV": 0.04}, "ground_state": {"method": "r²SCAN+rVV10", "program": "dft", "energy_above_hull_meV_per_atom": 53, "magnetic_order": "none"}, "notes_on_the_results": {"notes": ["The conduction band comes within 0.02 eV of its bottom at the zone-boundary point k = (0, 0.5, 0.5) too.", "Electrons, whose edge lies at the zone-boundary point k = (0.5, 0, 0): 600 mₑ at 5° from [101], 1700 along b and 3200 at 3° from [10−1], with a harmonic mean of 1200. Their band comes within 0.02 eV of that edge at the zone-boundary point k = (0, 0.5, 0.5), where the gap counts as direct. Their density-of-states mass, with all bands and valleys, is 34.8 mₑ. At the edge's own wavevector, the next band lies 0.16 eV higher. Among the states within 0.1 eV of the edge, that vertical distance falls to about 0.12 eV.", "HSE06 puts the conduction bottom at zone-boundary point k = (0, 0, 0.5), so the electrons' masses may differ from these.", "With spin–orbit coupling the conduction bottom is at Γ, so the electrons' masses may differ from these.", "The gap of these bands, 0.31 eV, is well under HSE06's with spin–orbit coupling, 1.01, so their edges may be other states than the real ones, or have other shapes.", "The conduction band may be cerium's 4f, which r²SCAN misplaces.", "The remaining notes are on the crystal's structure and ground state.", "The crystal's relaxation began in space group P-1 with 12 atoms in the primitive cell, and ended within 0.03 Å of the higher symmetry of space group P2/m."], "on_the_method": {"known_error": "We have no test on bands as narrow as its electrons', whose masses depend strongly on the functional, and whose real carriers often hop as small polarons."}}, "run_times": {"this_property": ["r²SCAN+rVV10 single point with band energies, 6 runs (12 atoms, 72 k-points): from 5 s (bands at 1 k-point) to 48 s (bands at 320 k-points) on 16 vCPUs, summing to 2.9 min.", "BoltzTraP2, band interpolation and Boltzmann transport (12 atoms, 9 bands, 616 irreducible k-points): 7 s on 4 vCPUs (Intel Xeon).", "Together these used 47 vCPU-minutes."]}}